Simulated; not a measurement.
{"formula": "Bi2CuTaO6", "space_group": "P2_1/c", "property": "band gap", "method": {"name": "HSE06, without phonons or spin–orbit coupling, but for the values that name the coupling", "program": "dft", "known_error": "In our tests on 25 oxides of early transition metals to which it gave 2 to 4 eV, HSE06 missed the measured gap, mostly an edge of absorption, by 0.4 eV on average, and was usually too wide."}, "notes": ["The change that spin–orbit coupling makes to the gap is from HSE06 made self-consistent with it.", "Coordinates of k are in the reciprocal axes of the conventional cell.", "The remaining notes are on the crystal's structure and ground state.", "r²SCAN binds monovalent Cu in oxides too weakly against divalent Cu and the metal, by about 0.1 eV for each Cu atom in our test against measurement. So it makes Cu₂O unstable against CuO and Cu, though the real one is stable."], "values": {"band_gap_eV": 2.71, "gap_type": "indirect", "valence_top_at": "zone-boundary point k = (0.5, 0, 0)", "conduction_bottom_at": "Γ", "least_direct_gap_eV": 2.93, "least_direct_gap_at": "zone-boundary point k = (0.5, 0, 0)", "band_gap_with_spin_orbit_eV": 2.31, "gap_type_with_spin_orbit": "direct, or nearly so", "least_direct_gap_with_spin_orbit_eV": 2.31}, "structure": {"cell": {"a": 5.682, "b": 4.985, "c": 11.246, "beta": 118.74}, "sites": [["Bi", "4e", 0.2028, 0.0378, 0.7065], ["Cu", "2a", 0, 0, 0], ["Ta", "2d", 0.5, 0, 0.5], ["O", "4e", 0.1705, 0.2186, 0.4544], ["O", "4e", 0.2628, 0.7295, 0.8471], ["O", "4e", 0.4222, 0.7114, 0.1306]], "relaxed_in": "r²SCAN", "starting_structure": "a calculated one from the Alexandria database"}, "ground_state": {"method": "r²SCAN", "program": "dft", "energy_above_hull_meV_per_atom": 101, "band_gap_eV": 1.63, "band_gap_with_spin_orbit_eV": 1.3, "magnetic_order": "none"}, "run_times": {"this_property": ["HSE06 single point with band energies, 2 runs (20 atoms): 16 s (18 k-points, bands at 1 k-point) and 26 s (32 k-points, bands at 5 k-points) on 16 vCPUs (AMD EPYC).", "HSE06+SOC single point with band energies (20 atoms, 18 k-points, bands at 1 k-point): 69 s on 32 vCPUs (AMD EPYC).", "Together these used 48 vCPU-minutes."]}}